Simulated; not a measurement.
{"formula": "KCr5Te8", "space_group": "C2/m", "property": "band gap", "method": {"name": "HSE06, without phonons or spin–orbit coupling", "program": "dft", "known_error": "In our tests HSE06 and r²SCAN disagreed on which magnets are half-metals, as on Co₂MnSi and Co₂FeSi, and we have no test of one spin's gap against measurement."}, "notes": ["HSE06 exaggerates a metal's splitting of the spins, and can make a half-metal of one that really has no such gap, or no moments.", "The calculation keeps the crystal's symmetry, so it could miss a gap that needs orbitals or charges to order, or atoms to pair.", "The remaining notes are on the crystal's structure and ground state.", "r²SCAN+rVV10 can give a metal moments that are too large, or that the real one lacks, and can choose the wrong order.", "r²SCAN's large moments on Cr made several metals' volumes over 5% too large in our tests."], "values": {"band_gap_eV": 0.0, "gap_of_one_spin_eV": 1.4}, "structure": {"cell": {"a": 20.416, "b": 3.983, "c": 9.587, "beta": 104.84}, "sites": [["K", "2a", 0, 0, 0], ["Cr", "2d", 0, 0.5, 0.5], ["Cr", "4i", 0.158, 0, 0.4792], ["Cr", "4i", 0.2043, 0, 0.8319], ["Te", "4i", 0.0738, 0, 0.6585], ["Te", "4i", 0.2616, 0, 0.3436], ["Te", "4i", 0.3307, 0, 0.0078], ["Te", "4i", 0.4149, 0, 0.6795]], "relaxed_in": "r²SCAN+rVV10", "starting_structure": "a calculated one from the Materials Project"}, "ground_state": {"method": "r²SCAN+rVV10", "program": "dft", "energy_above_hull_meV_per_atom": 0, "band_gap_eV": 0.0, "band_gap_with_spin_orbit_eV": 0.0, "magnetic_order": "ferromagnetic"}, "notes_on_the_results": {"notes": ["It is a half-metal in HSE06: the minority spin has a gap of 1.40 eV, with the Fermi level about 0.2 eV above the gap's lower edge.", "In r²SCAN+rVV10 it isn't a half-metal."]}, "run_times": {"this_property": ["HSE06 single point with band energies, 2 runs (14 atoms, 60 k-points, bands at 5 k-points, spin-polarised): 9.0 to 9.8 min each on 32 vCPUs (AMD EPYC).", "PBEsol+U single point, 6 runs (14 atoms, 10 k-points, spin-polarised): 13 to 25 s each on 4 vCPUs (AMD EPYC), summing to 2.1 min.", "PBEsol+U search for the lowest filling of the orbitals (14 atoms, 10 k-points, spin-polarised, light settings): 3.4 min on 4 vCPUs (AMD EPYC).", "Together these used 10 vCPU-hours."]}}